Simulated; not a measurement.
{"title": "Selective deposition: Ru(dmbd)(CO)₃ [tricarbonyl(2,3-dimethylbutadiene)ruthenium] on a layer of the inhibitor BuPO₃H₂ [butylphosphonic acid] on amorphous SiO₂ with 4.1 OH per nm²", "layer": {"each_molecule_binds_by": "BuPO₃H₂ + OH* → PC₄H₁₀O₃* + H₂O", "molecules_in_the_full_cell": 5, "molecules_per_nm2": 3.4, "note": "The layer is taken as given here, whether or not it would form and last at a process's temperature."}, "notation": "A star marks what is bound to the surface, and an inhibitor's group is written as its formula in square brackets.", "series": [{"series": "Selective deposition: Ru(dmbd)(CO)₃ [tricarbonyl(2,3-dimethylbutadiene)ruthenium] on a layer of BuPO₃H₂ [butylphosphonic acid] on each surface", "what_changes": "the surface"}, {"series": "Selective deposition: each precursor on a layer of BuPO₃H₂ [butylphosphonic acid] on amorphous SiO₂ with 4.1 OH per nm²", "what_changes": "the precursor"}, {"series": "Selective deposition: Ru(dmbd)(CO)₃ [tricarbonyl(2,3-dimethylbutadiene)ruthenium] on a layer of each inhibitor on amorphous SiO₂ with 4.1 OH per nm²", "what_changes": "the inhibitor"}], "method": {"slab": "The slab was cut from a glass that the learned potential PET-MAD-S 1.6 quenched from the melt, and that r²SCAN+rVV10 relaxed to zero stress. Its lower part is held, and the cut bonds there are capped with H or OH. That potential chose which silanols to condense, and annealed the top, and r²SCAN+rVV10 then chose among several forms. Learned potentials proposed the layer's packing. For this record DFT relaxed all but the 34 held atoms of the slab's 181 (Si₂₉P₅C₂₀H₅₇O₇₀), in a periodic cell of 12.05 by 12.04 Å at 91° (1.45 nm²) that is 32.5 Å high. Those atoms and that height are the full layer's.", "dft": "Plane-wave PAW DFT, with a cutoff of 540 eV (around which the plane waves fade out), the Γ point alone, Gaussian smearing of 0.01 eV and a dipole correction. Each gas is one molecule in a box, at the same cutoff. Structures were converged on r²SCAN+rVV10's own forces, to 0.05 eV/Å, or at worst 0.1, unless a doubt says otherwise, by our optimiser, in which a learned potential only chooses the next point. Each energy is then a single point with a search for lower electronic states, magnetic ones included. The values in HSE06-D3(BJ), optB88-vdW, rev-vdW-DF2 and ωB97M-V are such single points on r²SCAN+rVV10's structures, and not those methods' own minima or saddles.", "search": "The structures were proposed by the potential PET-MAD (PET-MAD-S 1.6, learned from r²SCAN without spin), with D3(BJ) added. For binding, the whole precursor was dropped on the layer from up to 28 starts, and the lowest were briefly annealed with the layer. A reaction's own start counts as bound too, unless the potential's way in to it has a hump that would hinder it. A lower start behind such a hump is noted, or listed as a reaction if it binds by over 1.8 eV. Each search's energies count from the lowest, in DFT, of a few forms of the layer alone, among them any lower one that it had itself made. These reactions were searched, unless a note says otherwise: up to three sorts with the face itself, at the roomiest places that the layer leaves, and the likeliest of a few sorts of attack on the inhibitor. For each, the precursor was lowered into the layer from up to 28 starts, held with its bonds half made, and annealed. The lowest structures were climbed to saddles, or scanned along those bonds. Where the top was low, the precursor was also drawn back out by stages, to look for a higher point on its way in. DFT then converged the best path's top and its products, but didn't follow the path between them. A saddle has a negative curvature in DFT along the reacting bonds, and may have soft unstable motions besides. Where none was reached, the top is a structure that springs held, without the springs' energy, which can lie above or below the true saddle. Where the way in has a top too, the values are for the one whose free energy at 500 K is estimated to be higher, and each rate takes whichever is higher by its own method and temperature. A second learned potential also annealed some of the best structures, and its structure is used where DFT found that clearly lower. A lower pose or path, or another reaction altogether, may exist.", "warnings": "The optimiser's points go through the program's interface for dynamics, which can warn of a trajectory's energy whenever the search jumps to an unrelated structure. A real change of electronic state at a given structure shows against its single point, and is then listed as a doubt.", "states": "All of these are r²SCAN+rVV10's, unless a key names another method. An atom's number is its place in the cell, and a bonded neighbour is any atom within about 1.3 times the sum of the covalent radii, which at a saddle can be a mere contact. Energies count from the surface before the step, with any arriving gas far away. A slab's gap and edges are those of the whole thin slab at its k-points, surface states and underside included, so they aren't the material's own. The dipole is the whole cell's, and is positive where its positive end is on top. The room above a site is the mean distance to the inhibitors' nearest heavy atom from points 1.5, 3 and 4.5 Å above it, each counted up to 6 Å. Positions are those of the precursor and the atoms that hold it, with the vacuum along +z.", "rates": "Rates are by transition-state theory, from each named method's energies on r²SCAN+rVV10's structures, with a value for each temperature. The spread is the range of the methods' logarithms. rev-vdW-DF2 and optB88-vdW are close kin, so their agreement shows little. Gases are ideal, with their translation, rigid rotation, symmetry number and spin. Calculated vibrations are r²SCAN+rVV10's harmonic ones, of the whole molecule and of the surface's light atoms that it engages. A small imaginary one counts as real, and any under 50 cm⁻¹ is raised to that. Estimated vibrations come from a rule of ours, which turns a gas's rigid motions into soft vibrations and is fitted to calculated ones, so their prefactors are only typical ones. On 919 calculated states, most of them outside that fit, it misses the free energy's thermal part by 12% on average (about 13-fold in a rate at 280 °C), and by far more with bulky ligands, so it's shifted to match a like calculated state where there is one. For a bulky precursor that is bonded or reacting on an insulator's layer, that shift instead comes from fits of ours to how tightly its structure is held, made on about 4,000 calculated states. With each face left out in turn, they miss those states' thermal part by 5% on average (about threefold in a rate at 250 °C). They're less sure in the most crowded states, and at a top that is no saddle. Every site is taken to cover 0.2 nm², to match the calculated one, to ignore its neighbours and to trap each molecule that strikes it while it's empty. Desorption follows from that by detailed balance. “At once” marks a constant over kT/h, about 10¹³ s⁻¹, where this theory fails and no spread is given. A reaction's rate is how fast an unreacted site is converted for good, if that were its only reaction. A product can fall back until its by-product leaves, or until a further step uses it up, which is assumed to take a second. Only the time that a site spends unreacted is counted, so a rate can exceed that step's. The rate includes the wait for a molecule, so it can't exceed the collisions, and methods that all reach that limit may still differ on the barrier. Tunnelling, other conformers and a weakly bound molecule's free gliding are left out, so the spread isn't the whole error. These are single steps on an ideal face, and not rates of growth."}, "known_errors": ["A second check judged r²SCAN+rVV10's mean errors by pass marks that we fixed beforehand. Its measurements are mostly of small molecules, and its desorptions mostly of weakly bound ones, near 200 K. The 55 free-energy barriers to desorption from metals were 22% off, mostly too high, which passes, but is no better than guessing one value for all (rev-vdW-DF2 was 30% off, mostly too low, and misses). Without Au and Ag r²SCAN+rVV10's error is 32%, which would miss. The 31 on bare oxides and graphite were 18% off, which passes (rev-vdW-DF2 was 29% off, and misses). The 20 prefactors of desorption were 1.5 decades off, mostly too high, which only just passes, but is no better than guessing one value for all. The 16 free-energy barriers to a first reaction on metals were 26% off, mostly too low, which misses (rev-vdW-DF2 was 26% off, mostly too low, and misses). The 14 free-energy barriers to a layer's decomposition on metals were 51% off, mostly too high, which misses, and is no better than guessing one value for all (rev-vdW-DF2 was 50% off, and misses). The worst was four times too high, in a perfect layer that left its fragments no free site, and 3 more layers gave no value. The 10 chances that a precursor reacts at a collision were 4.2 decades off, too high in 8, which misses, and is no better than guessing one value for all (rev-vdW-DF2 was 4.0 decades off, too high in 8, and misses). About half of those references are our estimates from the dose that saturates a face, whereas the calculation is for its best site. The 12 chances that H₂ or CH₄ reacts at a collision with a metal were 1.6 decades off, too high in 12, which passes (rev-vdW-DF2 was 1.0 decades off, too high in 10, and passes). The 43 full layers' densities were 27% off, which misses. On metals the outcome was right for 42 of 43 molecules that react on heating, and 18 of 27 that leave whole, which misses. Another 5 of its slowest cases hadn't ended. No rate was checked for a precursor of Mo, Ru or Hf, on a native oxide, or for any precursor on a layer.", "The layer is one packing in a small periodic cell, on an ideal slab, and a missing molecule repeats in every cell. A real layer has a range of gaps, and boundaries and dirt, and can spread aside to make room. A co-reactant can also change it, as by hydrolysing a silane's remaining ligands. So these numbers don't say whether a real film grows. No barrier in a layer has been checked against a measurement.", "Forty cases on layers were searched again, from another seed and with twice the effort. In r²SCAN+rVV10, 76 bound states moved by 0.06 eV on average (5% of the binding), and three were lower by 0.2 to 0.9 eV. 126 reactions' tops moved by 0.15 eV (13% of their mean distance from the gas's level): 12 were lower by 0.2 to 1.3 eV, and 14 higher by 0.2 to 1.0. Both searches share their potentials and their rules for sites, and can miss the same path.", "Outside the rates, energies are electronic ones, extrapolated to no smearing, with no zero-point, thermal or entropy terms and no spin–orbit coupling. They hold for this slab and coverage, and the slab's size wasn't varied for this case.", "These are calculated steps on ideal slabs, and no forecast of whether or where a film grows, even where the methods agree. A rule that we built on such steps called 22 of 50 published cases of selective deposition rightly (44%), where always saying “no selectivity” gets 25.", "The SiO₂ slab isn't in its lowest form. The values here count from the slab as it was prepared, unless they say otherwise."], "doubts": ["This is one patch of 1.5 nm² of one glass, whose sites differ from each other and from other patches'. It has strained small rings, and hollows about 5 Å deep."], "on_the_full_layer": {"the_layer_alone": {"room_above_the_roomiest_site_Å": 3.1, "gap_eV": {"r²SCAN+rVV10": 5.39, "HSE06-D3(BJ)": 6.38}, "band_edges_from_the_vacuum_eV": {"r²SCAN+rVV10": {"highest_filled": -7.12, "lowest_empty": -1.73}, "HSE06-D3(BJ)": {"highest_filled": -7.87, "lowest_empty": -1.49}}, "dipole_e_Å": -0.38}, "binding": {"value": {"quantity": "adsorption energy of the whole precursor, which is negative where it binds", "eV": {"r²SCAN+rVV10": -0.73, "HSE06-D3(BJ)": -0.76, "optB88-vdW": -1.0, "rev-vdW-DF2": -0.68, "ωB97M-V": -0.83}, "agreement": "The slab's 5 methods with dispersion agree on the sign, and span 0.32 eV, or 44% of r²SCAN+rVV10's value."}, "held_by": "no bond or hydrogen bond, going by distances", "shortest_distances_Å": {"its H to an inhibitor's O": 2.5}, "height_of_its_Ru_above_the_undisturbed_layer's_highest_heavy_atom_Å": 0.5, "bader_charge_of_the_bound_molecule_e": 0.0}, "reactions": [{"sort": "addition of the face's O–H to its dmbd ligand and its Ru", "equation": "O–H* + Ru(dmbd)(CO)₃ → O–Ru(CO)₃(dmbd·H)*"}, {"sort": "loss of its CO to the gas", "equation": "Ru(dmbd)(CO)₃ → Ru(dmbd)(CO)₂* + CO"}, {"sort": "an attack at a lone pair of the inhibitor's O", "equation": "[C₄H₁₀O₃P]* + Ru(dmbd)(CO)₃ → [C₄H₁₀O₃P]Ru(dmbd)(CO)₂* + CO", "outcome": "DFT converged a saddle. On the way in between the inhibitors, the potential found no hump that lay above both its own top of the reaction and a level 1.1 eV under the gas.", "doubts": ["Some of these results are doubtful; see the notes after them."], "values": [{"quantity": "energy of the saddle, from the layer and the gas apart", "eV": {"r²SCAN+rVV10": 0.82, "HSE06-D3(BJ)": 0.93, "optB88-vdW": 0.48, "rev-vdW-DF2": 0.97, "ωB97M-V": 0.62}, "agreement": "The slab's 5 methods with dispersion agree on the sign, and span 0.49 eV, or 60% of r²SCAN+rVV10's value."}, {"quantity": "barrier, from the bound precursor to the saddle", "eV": {"r²SCAN+rVV10": 1.56, "HSE06-D3(BJ)": 1.69, "optB88-vdW": 1.48, "rev-vdW-DF2": 1.65, "ωB97M-V": 1.45}, "agreement": "The slab's 5 methods with dispersion span 0.24 eV, or 15% of r²SCAN+rVV10's value."}, {"quantity": "reaction energy with all the products on the surface, from the layer and the gas apart", "eV": {"r²SCAN+rVV10": 0.66, "HSE06-D3(BJ)": 0.66, "optB88-vdW": 0.32, "rev-vdW-DF2": 0.81, "ωB97M-V": 0.23}, "agreement": "The slab's 5 methods with dispersion agree on the sign, and span 0.58 eV, or 88% of r²SCAN+rVV10's value."}, {"quantity": "reaction energy with its last product in the gas, from the layer and the gas apart", "eV": {"r²SCAN+rVV10": 0.82, "HSE06-D3(BJ)": 0.82, "optB88-vdW": 0.53, "rev-vdW-DF2": 0.96, "ωB97M-V": 0.39}, "agreement": "The slab's 5 methods with dispersion agree on the sign, and span 0.57 eV, or 70% of r²SCAN+rVV10's value."}], "states": [{"state": "the reaction's top", "energy_eV": 0.82, "lengths_Å": {"Ru182–O99": 2.64, "Ru182–C199": 2.64}, "height_of_its_Ru_above_the_undisturbed_layer's_highest_heavy_atom_Å": -1.3, "bonded_neighbours_Å": {"O99": "P96 1.50", "C199": "O200 1.14"}, "bader_charges_e": {"O99": -1.52, "Ru182": 0.89, "C199": 1.1}, "gap_eV": {"r²SCAN+rVV10": 2.63, "HSE06-D3(BJ)": 3.48}, "dipole_e_Å": -0.34}, {"state": "the products on the surface", "energy_eV": 0.66, "lengths_Å": {"Ru182–O99": 2.35, "Ru182–C199": 5.2}, "height_of_its_Ru_above_the_undisturbed_layer's_highest_heavy_atom_Å": -1.7, "bonded_neighbours_Å": {"O99": "P96 1.51, Ru182 2.35", "C199": "O200 1.13"}, "bader_charges_e": {"O99": -1.51, "Ru182": 0.88, "C199": 1.21}, "gap_eV": {"r²SCAN+rVV10": 3.1, "HSE06-D3(BJ)": 3.81}, "dipole_e_Å": -0.49}, {"state": "the surface without what leaves", "energy_eV": 0.82, "lengths_Å": {"Ru182–O99": 2.35}, "height_of_its_Ru_above_the_undisturbed_layer's_highest_heavy_atom_Å": -1.7, "bonded_neighbours_Å": {"O99": "P96 1.51, Ru182 2.35"}, "bader_charges_e": {"O99": -1.51, "Ru182": 0.88}, "gap_eV": {"r²SCAN+rVV10": 3.09, "HSE06-D3(BJ)": 3.8}, "dipole_e_Å": -0.49}], "notes_on_the_results": {"doubts": ["Its saddle wasn't followed down to the reactants and the products."]}}], "rates": {"celsius": [150, 250, 350], "gas_pressure_Pa": 10, "log10_collisions_with_a_site_per_second": [4.2, 4.1, 4.1], "the_whole_molecule": {"vibrations": "estimated", "entropy_of_adsorption_J_per_mol_K_at_250_C_and_1_bar": -201, "desorption": {"log10_rate_constant_per_second": {"r²SCAN+rVV10": [12.3, "at once", "at once"], "rev-vdW-DF2": ["at once", "at once", "at once"], "optB88-vdW": [9.2, 11.0, 12.1], "HSE06-D3(BJ)": [12.0, "at once", "at once"], "ωB97M-V": [11.2, 12.6, "at once"]}}, "log10_share_of_sites_taken_if_it_did_not_react": {"r²SCAN+rVV10": [-8.1, -9.4, -10.2], "rev-vdW-DF2": [-8.8, -9.9, -10.6], "optB88-vdW": [-5.0, -6.8, -8.0], "HSE06-D3(BJ)": [-7.8, -9.1, -10.0], "ωB97M-V": [-7.0, -8.4, -9.4], "spread": [3.8, 3.1, 2.6]}}, "reactions": [{"equation": "O–H* + Ru(dmbd)(CO)₃ → O–Ru(CO)₃(dmbd·H)*"}, {"equation": "Ru(dmbd)(CO)₃ → Ru(dmbd)(CO)₂* + CO"}, {"equation": "[C₄H₁₀O₃P]* + Ru(dmbd)(CO)₃ → [C₄H₁₀O₃P]Ru(dmbd)(CO)₂* + CO, where the inhibitor's group is in square brackets", "vibrations": "calculated and estimated", "over_its_transition_state_from_the_bound_molecule": {"log10_prefactor_per_second_at_250_C": 13.6, "arrhenius_activation_energy_eV_at_250_C": {"r²SCAN+rVV10": 1.42, "rev-vdW-DF2": 1.51, "optB88-vdW": 1.34, "HSE06-D3(BJ)": 1.55, "ωB97M-V": 1.31}, "log10_rate_constant_per_second": {"r²SCAN+rVV10": [-3.3, -0.1, 2.1], "rev-vdW-DF2": [-4.4, -0.9, 1.4], "optB88-vdW": [-2.4, 0.7, 2.7], "HSE06-D3(BJ)": [-4.9, -1.3, 1.1], "ωB97M-V": [-2.0, 1.0, 3.0], "spread": [2.9, 2.3, 1.9]}}, "log10_reverse_rate_constant_per_second": {"r²SCAN+rVV10": [11.4, 11.7, 11.9], "rev-vdW-DF2": [11.5, 11.7, 11.9], "optB88-vdW": [11.4, 11.7, 11.8], "HSE06-D3(BJ)": [10.2, 10.7, 11.0], "ωB97M-V": [8.8, 9.5, 10.1], "spread": [2.7, 2.2, 1.8]}, "desorption_of_its_by_product": "at once", "log10_chance_that_a_colliding_molecule_reacts_before_it_leaves": {"r²SCAN+rVV10": [-15.6, -13.6, -12.2], "rev-vdW-DF2": [-17.4, -15.0, -13.4], "optB88-vdW": [-11.6, -10.3, -9.4], "HSE06-D3(BJ)": [-16.9, -14.6, -13.0], "ωB97M-V": [-13.2, -11.6, -10.5], "spread": [5.8, 4.7, 4.0]}, "log10_rate_per_site_per_second_if_it_were_the_only_reaction": {"r²SCAN+rVV10": [-11.4, -9.4, -8.1], "rev-vdW-DF2": [-13.2, -10.9, -9.2], "optB88-vdW": [-7.4, -6.2, -5.3], "HSE06-D3(BJ)": [-12.7, -10.4, -8.9], "ωB97M-V": [-9.0, -7.5, -6.4], "spread": [5.8, 4.7, 3.9]}}]}}, "run_times": ["annealing of the layer with the learned potential PET-MAD and D3(BJ), 2 runs (165 to 181 atoms): 1,184 to 2,043 s each on 16 vCPUs (AMD EPYC).", "search for the precursor's poses on the layer with the learned potential PET-MAD and D3(BJ), 2 runs (188 to 204 atoms): 972 to 1,212 s each on 16 vCPUs (Intel Xeon).", "search for the precursor's reaction in the layer with the learned potential PET-MAD and D3(BJ), 6 runs (188 to 204 atoms): 2,454 to 4,881 s each on 16 vCPUs (AMD EPYC, Intel Xeon).", "r²SCAN+rVV10 relaxation of a molecule in the DFT code, with the learned potential PET-MAD choosing the steps (23 atoms): 43 s on 16 vCPUs (AMD EPYC).", "r²SCAN+rVV10 single point of a molecule in the DFT code, with a search for lower electronic states (23 atoms): 45 s on 16 vCPUs (AMD EPYC).", "r²SCAN+rVV10 relaxation, with the learned potential PET-MAD choosing the steps, 25 runs (165 to 204 atoms): 26 to 629 s each on 16 vCPUs (AMD EPYC, Intel Xeon).", "anneals by molecular dynamics, and relaxations with a learned potential, and not DFT, 8 runs (188 to 204 atoms): 152 to 189 s each on one shared H100.", "r²SCAN+rVV10 single point, with a search for lower electronic states, 20 runs (165 to 204 atoms): 103 to 766 s each on 16 vCPUs (AMD EPYC, Intel Xeon).", "r²SCAN+rVV10 held relaxation, with the learned potential PET-MAD choosing the steps, 4 runs (188 to 204 atoms): 83 to 635 s each on 16 vCPUs (AMD EPYC, Intel Xeon).", "r²SCAN+rVV10 search for a saddle in the DFT code, with the learned potential PET-MAD choosing the steps, 8 runs (188 to 204 atoms): 422 to 1,595 s each on 16 vCPUs (AMD EPYC, Intel Xeon).", "r²SCAN+rVV10 relaxation of a molecule in the DFT code, with the learned potential PET-MAD choosing the steps (2 atoms): 14 s on 8 vCPUs (AMD EPYC).", "r²SCAN+rVV10 single point of a molecule in the DFT code, with a search for lower electronic states (2 atoms): 18 s on 8 vCPUs (AMD EPYC).", "rev-vdW-DF2 single point, with a search for lower electronic states, 6 runs (165 to 188 atoms): 52 to 302 s each on 16 vCPUs (AMD EPYC, Intel Xeon).", "optB88-vdW single point, with a search for lower electronic states, 6 runs (165 to 188 atoms): 55 to 213 s each on 16 vCPUs (AMD EPYC, Intel Xeon).", "HSE06-D3(BJ) single point, with a search for lower electronic states (181 atoms): 22 s on one H200.", "ωB97M-V single point, with a search for lower electronic states (181 atoms): 36 s on one H200.", "rev-vdW-DF2 single point of a molecule in the DFT code, with a search for lower electronic states (23 atoms): 19 s on 16 vCPUs (AMD EPYC).", "optB88-vdW single point of a molecule in the DFT code, with a search for lower electronic states (23 atoms): 19 s on 16 vCPUs (AMD EPYC).", "HSE06-D3(BJ) single point of a molecule in the DFT code, with a search for lower electronic states (23 atoms): 10 s on one H200.", "ωB97M-V single point of a molecule in the DFT code, with a search for lower electronic states (23 atoms): 23 s on one H200.", "rev-vdW-DF2 single point of a molecule in the DFT code, with a search for lower electronic states (2 atoms): 12 s on 8 vCPUs (AMD EPYC).", "optB88-vdW single point of a molecule in the DFT code, with a search for lower electronic states (2 atoms): 10 s on 8 vCPUs (AMD EPYC).", "HSE06-D3(BJ) single point of a molecule in the DFT code, with a search for lower electronic states (2 atoms): 11 s on 8 vCPUs (AMD EPYC).", "ωB97M-V single point of a molecule in the DFT code, with a search for lower electronic states (2 atoms): 28 s on 8 vCPUs (AMD EPYC).", "rev-vdW-DF2 single points on 6 structures in the DFT code, with a search for lower electronic states (204 atoms): 835 s on 16 vCPUs (Intel Xeon).", "optB88-vdW single points on 6 structures in the DFT code, with a search for lower electronic states (204 atoms): 473 s on 16 vCPUs (AMD EPYC).", "HSE06-D3(BJ) single points on 6 structures in the DFT code, with a search for lower electronic states (204 atoms): 1,637 s on 16 vCPUs (AMD EPYC).", "a run of the DFT code that needed more memory, 3 runs (188 to 204 atoms): 1,272 to 11,059 s each on 16 vCPUs (AMD EPYC, Intel Xeon).", "ωB97M-V single points on 6 structures in the DFT code, with a search for lower electronic states (204 atoms): 5,735 s on 32 vCPUs (Intel Xeon).", "r²SCAN+rVV10 force constants by finite differences in the DFT code, 5 runs (23 to 204 atoms): 676 to 2,660 s each on 16 vCPUs (AMD EPYC, Intel Xeon).", "HSE06-D3(BJ) single point, with a search for lower electronic states (165 atoms): 18 s on one H100.", "ωB97M-V single point, with a search for lower electronic states (165 atoms): 39 s on one H100.", "rev-vdW-DF2 single points on 8 structures in the DFT code, with a search for lower electronic states (188 atoms): 412 s on 16 vCPUs (AMD EPYC).", "optB88-vdW single points on 8 structures in the DFT code, with a search for lower electronic states (188 atoms): 523 s on 16 vCPUs (AMD EPYC).", "HSE06-D3(BJ) single points on 8 structures in the DFT code, with a search for lower electronic states (188 atoms): 5,840 s on 16 vCPUs (Intel Xeon).", "ωB97M-V single points on 8 structures in the DFT code, with a search for lower electronic states (188 atoms): 10,855 s on 32 vCPUs (Intel Xeon).", "HSE06-D3(BJ) single point, with a search for lower electronic states, 4 runs (165 to 188 atoms): 207 to 994 s each on 16 vCPUs (AMD EPYC, Intel Xeon).", "ωB97M-V single point, with a search for lower electronic states, 3 runs (165 to 188 atoms): 1,147 to 2,770 s each on 16 vCPUs (AMD EPYC, Intel Xeon).", "ωB97M-V single point, with a search for lower electronic states (188 atoms): 521 s on 32 vCPUs (AMD EPYC)."]}